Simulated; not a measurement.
{"formula": "Bi3Se4", "space_group": "C2/m", "property": "Bader charges", "method": {"name": "r²SCAN+rVV10, with Bader's analysis of the density", "program": "our DFT code", "known_error": "In our tests on over 100 crystals, our DFT code's and VASP's mean charges of an element differed by 0.01 e in the median, and by about 0.3 e at most, in perchlorates, where our DFT code's match a calculation with all the electrons."}, "notes": ["Sites are numbered by element in the order of the structure's list, and are given only where an element's atoms differ by 0.05 e or more.", "A Bader charge is not an oxidation state: in a salt it's usually smaller, and in an alloy it also counts how the atoms share the space.", "Our own script averages the atoms' charges, and gives any maximum of the density on a bond between two like atoms of a non-metal or metalloid to those atoms.", "Electrons between the atoms, as in an electride, count as an atom's unless the density has a maximum there.", "The values leave out spin–orbit coupling."], "caution": "The crystal's structure or ground state is in some doubt; see the notes after the results.", "values": {"mean_charges_e": {"Bi": 1.02, "Se": -0.76}, "charges_of_unlike_sites_e": {"Bi1": 0.95, "Bi2": 1.05, "Se1": -0.7, "Se2": -0.82}, "mean_basin_volumes_Å3": {"Bi": 25.7, "Se": 34.5}}, "structure": {"cell": {"a": 15.53, "b": 4.094, "c": 7.39, "beta": 113.22}, "sites": [["Bi", "2a", 0, 0, 0], ["Bi", "4i", 0.2677, 0, 0.2816], ["Se", "4i", 0.1259, 0, 0.4535], ["Se", "4i", 0.3703, 0, 0.019]], "relaxed_in": "r²SCAN+rVV10", "starting_structure": "a calculated one from the Alexandria database"}, "ground_state": {"method": "r²SCAN+rVV10", "program": "our DFT code", "energy_above_hull_meV_per_atom": 110, "magnetic_order": "none"}, "notes_on_the_results": {"notes": ["The remaining notes are on the crystal's structure and ground state.", "Another structure of this formula, one from Alexandria in space group R-3m, lies 34 meV per atom below the crystal.", "Spin–orbit coupling takes the ground state's density of states at the Fermi level from 0.31 to 0.42 per eV per atom."]}, "run_times": {"this_property": ["Our DFT code, r²SCAN+rVV10 single point with Bader charges (7 atoms, 432 k-points): 14 s on 16 vCPUs (AMD EPYC)."]}}